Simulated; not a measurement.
{"material": "Fm-3m Co₂FeAl(111) on P6₃/mmc Ti₂AlN(0001)", "family": "joints between two conductors", "design": {"substrate": "Ti2AlN", "film": "Co2FeAl", "fit": 1}, "method": "One abrupt interface between two stoichiometric slabs in vacuum, at 0 K, with the film strained to the substrate. Indices are on the axes of each space group's standard setting. Each crystal was relaxed beforehand in r²SCAN+rVV10 in VASP. The learned potential PET-MAD ranked its faces and endings, and with D3 chose the arrangement, and but for magnetic metals and some other magnets set the film's thinning and inner displacements and each slab's far face, which DFT holds as they are. r²SCAN+rVV10 in our DFT code (PAW, 480 eV, dipole correction) relaxed up to 6 Å on each side of the interface, and the same atoms of each slab alone, for up to three pairs of endings. The values are those of the pair with the highest work of separation less the cost of its two cuts, which is the potential's less what the bare slabs gain in DFT.", "check_against_measurements": {"summary": "The works were compared with published values for 30 pairs. The 6 pairs of solid elements, whose values rest on estimated surface energies, were 0.27 J/m² off (root mean square), but the 24 of a metal on a carbide, nitride or boride, mostly measured as liquid drops and then raised by 28% (the median by which the solid metals' calculated surface energies exceed their liquids' measured surface tensions), were 1.3 J/m² too high on average, and their differences hardly beat predicting none (1.15 against 1.26 J/m²). The work functions of 41 faces, nearly all of elements, were 0.31 eV off, and 0.11 eV too low on average. Works between other compounds, and the distance, are unchecked. About a fifth of the library was added after this comparison: most of its magnets, ordered alloys and semimetals, every crystal of over 24 atoms, and those with Pr, Nd or a noble gas.", "properties": {"work of separation": {"bar": "missed, with an error in a change of 1.18 J/m², against a bar of 0.45 and 1.44 for predicting no change", "least_change_taken_as_resolved": "1.45 J/m²"}, "contact potential": {"bar": "missed, with an error in a change of 0.41 eV, against a bar of 0.30 and 0.82 for predicting no change", "least_change_taken_as_resolved": "0.45 eV"}}}, "warnings": ["Nothing tests how far the two crystals would react in time, or whether this interface could be grown. Other faces, endings or oxygen contents can give very different values."], "substrate": {"formula": "Ti2AlN", "space_group": "P6_3/mmc", "lattice_lengths_A": [2.975, 2.975, 13.605], "face": "(0001)", "cells_in_the_ending": 1, "outer_planes_before_relaxing": "Ti, N at 1.2 Å, Ti at 2.3 Å", "on_the_relaxed_bare_face": "each element's outermost atom lies at a depth of 0.0 Å for Ti, 1.1 Å for N and 4.5 Å for Al", "bare_work_function_eV": 4.87}, "film": {"formula": "Co2FeAl", "space_group": "Fm-3m", "lattice_lengths_A": [5.644, 5.644, 5.644], "face": "(111)", "cells_in_the_ending": 1, "outer_planes_before_relaxing": "Co, Fe at 0.8 Å, Co at 1.6 Å, Al at 2.4 Å", "on_the_relaxed_bare_face": "each element's outermost atom lies at a depth of 0.0 Å for Co, 0.8 Å for Fe and 2.4 Å for Al", "note": "The lattice lengths are the unstrained crystal's, and the bare levels the strained film's.", "bare_work_function_eV": 3.98}, "fit": "4 cells of Co₂FeAl(111) on 7 of Ti₂AlN(0001), with [1-10] along [5-4-10], in 53.7 Å² and 120 atoms; the film is strained by −1.4% and −1.4% in the plane and +1.5% along its normal", "values": {"work_of_separation_J_per_m2": 4.74, "shortest_distance_across_A": 2.1, "contact_potential_eV": -0.89}, "standard_errors": {}, "definitions": {"work_of_separation_J_per_m2": "The energy to part the interface into two relaxed slabs, with the film still strained.", "shortest_distance_across_A": "The shortest distance between an atom of the substrate and one of the film.", "contact_potential_eV": "The film's work function less the substrate's, on the bare faces that join."}, "search": ["the learned potential PET-MAD, with D3's dispersion, relaxed 96 placings of 6 pairs of endings, and has a work of separation of 5.50 J/m² for this one", "Ti₂AlN ends, before relaxing and in one cell of its face, in Ti, N at 1.2 Å, Ti at 2.3 Å", "Co₂FeAl ends, before relaxing and in one cell of its face, in Co, Fe at 0.8 Å, Co at 1.6 Å, Al at 2.4 Å", "the potential has no spin, and was given Ni in place of Co and Cr in place of Fe", "in the search, ferromagnetic Co₂FeAl kept its bulk's structure throughout"], "other_endings": ["in the same DFT with Ti₂AlN ending in Al, Ti at 2.2 Å, which ranks 0.45 J/m² behind: contact potential −0.06 eV and work of separation 4.31 J/m², with a bare work function of 4.04 eV for Ti₂AlN and Co–Al nearest across (its joined cell's furthest atom, of Al, moved 1.14 Å)", "in the same DFT with Co₂FeAl ending in Fe, Co at 0.8 Å, Al at 1.6 Å, Co at 2.4 Å, which ranks 0.71 J/m² behind: contact potential −0.64 eV and work of separation 4.28 J/m², with a bare work function of 4.23 eV for Co₂FeAl and Fe–Ti nearest across (its joined cell's furthest atom, of Fe, moved 0.29 Å)"], "bonding": "shortest distance across 2.10 Å (Co–Ti, the film's atom first); contacts within 1.17 times their covalent radii and 0.7 Å of both atoms' shortest: Co–Ti 13.0 per nm² at 2.10–2.36 Å, Fe–Ti 11.2 per nm² at 2.68–2.91 Å", "structure": {"cell_A": [[-1.488, 7.73, 0.0], [-5.95, -5.153, 0.0], [0.0, 0.0, 40.32]], "symbols": "Al Ti N Ti Al Ti N Ti Al Ti N Ti Al Ti N Ti Al Ti N Ti Al Ti N Ti Al Ti N Ti Al Ti N Ti Al Ti N Ti Al Ti N Ti Al Ti N Ti Al Ti N Ti Al Ti N Ti Al Ti N Ti Al Co Fe Co Al Co Fe Co Al Co Fe Co Al Co Fe Co Al Co Fe Co Al Co Fe Co Al Co Fe Co Al Co Fe Co Al Co Fe Co Al Co Fe Co Al Co Fe Co Al Co Fe Co Al Co Fe Co Al Co Fe Co Al Co Fe Co Al Co Fe Co", "substrate_atoms": 56, "positions_from_the_learned_potential_A": [[-4.46, -0.86, 7.39], [-2.98, -1.72, 9.62], [-4.46, -2.58, 10.79], [-4.46, -0.86, 11.95], [-2.98, -1.72, 14.16], [-4.44, -0.85, 16.35], [-4.42, -2.57, 17.5], [-3.0, -1.65, 18.77], [-5.95, 1.71, 7.39], [-4.46, 0.86, 9.62], [-5.95, 0.0, 10.79], [-5.95, 1.72, 11.95], [-4.46, 0.86, 14.16], [-5.96, 1.73, 16.39], [-5.98, 0.03, 17.5], [-4.53, 0.86, 18.7], [-2.97, 1.71, 7.39], [-1.49, 0.86, 9.62], [-2.98, 0.0, 10.79], [-2.98, 1.72, 11.95], [-1.49, 0.86, 14.16], [-2.98, 1.7, 16.39], [-2.96, 0.02, 17.55], [-1.41, 0.84, 18.77], [-4.46, 4.29, 7.39], [-2.98, 3.43, 9.62], [-4.46, 2.58, 10.79], [-4.46, 4.29, 11.95], [-2.98, 3.44, 14.16], [-4.45, 4.29, 16.39], [-4.46, 2.57, 17.57], [-2.95, 3.37, 18.7], [-5.95, -3.44, 7.39], [-5.95, 3.43, 9.62], [-0.0, 0.0, 10.79], [-5.95, -3.44, 11.95], [-5.95, 3.44, 14.16], [-5.95, -3.47, 16.35], [-7.43, 2.55, 17.55], [-5.92, 3.48, 18.7], [-1.49, 4.29, 7.39], [-5.95, -1.72, 9.62], [-1.49, 2.58, 10.79], [-1.49, 4.29, 11.95], [-5.95, -1.72, 14.16], [-1.51, 4.3, 16.35], [-1.5, 2.54, 17.5], [-5.95, -1.72, 18.43], [-1.49, -0.86, 7.39], [-1.49, 6.01, 9.62], [-2.98, 5.15, 10.79], [-1.49, -0.86, 11.95], [-1.49, 6.01, 14.16], [-1.49, -0.86, 16.41], [-3.0, 5.15, 17.55], [-1.54, 5.95, 18.77], [-2.98, 0.85, 32.93], [-4.47, 2.57, 32.1], [-5.21, 0.42, 31.27], [-2.98, 0.85, 30.45], [-4.47, 2.57, 29.62], [-5.21, 0.42, 28.79], [-2.98, 0.85, 27.96], [-4.47, 2.57, 27.14], [-5.21, 0.42, 26.31], [-2.98, 0.85, 25.48], [-4.47, 2.57, 24.66], [-5.21, 0.42, 23.83], [-2.98, 0.85, 23.0], [-4.47, 2.57, 22.18], [-5.21, 0.42, 21.35], [-2.98, 0.85, 20.52], [-3.72, 4.72, 32.93], [-3.72, -1.3, 32.1], [-4.47, -3.44, 31.27], [-3.72, 4.72, 30.45], [-3.72, -1.3, 29.62], [-4.47, -3.44, 28.79], [-3.72, 4.72, 27.96], [-3.72, -1.3, 27.14], [-4.47, -3.44, 26.31], [-3.72, 4.72, 25.48], [-3.72, -1.3, 24.66], [-4.47, -3.44, 23.83], [-3.72, 4.72, 23.0], [-3.72, -1.3, 22.18], [-4.47, -3.44, 21.35], [-3.72, 4.72, 20.52], [-5.95, -1.72, 32.93], [-1.49, 5.15, 32.1], [-2.23, 3.0, 31.27], [-5.95, -1.72, 30.45], [-1.49, 5.15, 29.62], [-2.23, 3.0, 28.79], [-5.95, -1.72, 27.96], [-1.49, 5.15, 27.14], [-2.23, 3.0, 26.31], [-5.95, -1.72, 25.48], [-1.49, 5.15, 24.66], [-2.23, 3.0, 23.83], [-5.95, -1.72, 23.0], [-1.49, 5.15, 22.18], [-2.23, 3.0, 21.35], [-5.95, -1.72, 20.52], [-6.7, 2.14, 32.93], [-0.75, 1.28, 32.1], [-1.49, -0.87, 31.27], [-6.7, 2.14, 30.45], [-0.75, 1.28, 29.62], [-1.49, -0.87, 28.79], [-6.7, 2.14, 27.96], [-0.75, 1.28, 27.14], [-1.49, -0.87, 26.31], [-6.7, 2.14, 25.48], [-0.75, 1.28, 24.66], [-1.49, -0.87, 23.83], [-6.7, 2.14, 23.0], [-0.75, 1.28, 22.18], [-1.49, -0.87, 21.35], [-6.7, 2.14, 20.52]], "relaxed_positions_A": [[-4.46, -0.86, 7.39], [-2.98, -1.72, 9.62], [-4.46, -2.58, 10.79], [-4.46, -0.86, 11.95], [-2.98, -1.72, 14.16], [-4.44, -0.84, 16.38], [-4.43, -2.57, 17.53], [-3.01, -1.66, 18.83], [-5.95, 1.71, 7.39], [-4.46, 0.86, 9.62], [-5.95, 0.0, 10.79], [-5.95, 1.72, 11.95], [-4.46, 0.86, 14.16], [-5.96, 1.72, 16.41], [-5.97, 0.02, 17.53], [-4.5, 0.87, 18.73], [-2.97, 1.71, 7.39], [-1.49, 0.86, 9.62], [-2.98, 0.0, 10.79], [-2.98, 1.72, 11.95], [-1.49, 0.86, 14.16], [-2.97, 1.71, 16.41], [-2.96, 0.02, 17.57], [-1.43, 0.86, 18.83], [-4.46, 4.29, 7.39], [-2.98, 3.43, 9.62], [-4.46, 2.58, 10.79], [-4.46, 4.29, 11.95], [-2.98, 3.44, 14.16], [-4.46, 4.31, 16.41], [-4.46, 2.58, 17.59], [-2.97, 3.4, 18.73], [-5.95, -3.44, 7.39], [-5.95, 3.43, 9.62], [-0.0, 0.0, 10.79], [-5.95, -3.44, 11.95], [-5.95, 3.44, 14.16], [-5.95, -3.46, 16.38], [-7.43, 2.56, 17.57], [-5.93, 3.46, 18.73], [-1.49, 4.29, 7.39], [-5.95, -1.72, 9.62], [-1.49, 2.58, 10.79], [-1.49, 4.29, 11.95], [-5.95, -1.72, 14.16], [-1.51, 4.31, 16.38], [-1.49, 2.55, 17.53], [-5.95, -1.72, 18.53], [-1.49, -0.86, 7.39], [-1.49, 6.01, 9.62], [-2.98, 5.15, 10.79], [-1.49, -0.86, 11.95], [-1.49, 6.01, 14.16], [-1.49, -0.86, 16.45], [-3.0, 5.16, 17.57], [-1.52, 5.96, 18.83], [-2.98, 0.85, 32.78], [-4.47, 2.57, 31.95], [-5.21, 0.43, 31.13], [-2.98, 0.85, 30.3], [-4.47, 2.57, 29.47], [-5.21, 0.43, 28.65], [-2.98, 0.85, 27.82], [-4.47, 2.57, 26.99], [-5.21, 0.43, 26.17], [-2.98, 0.86, 25.34], [-4.47, 2.57, 24.53], [-5.21, 0.43, 23.7], [-2.97, 0.86, 22.93], [-4.47, 2.57, 21.92], [-5.26, 0.41, 21.26], [-3.04, 0.85, 20.56], [-3.72, 4.72, 32.78], [-3.72, -1.29, 31.95], [-4.47, -3.44, 31.13], [-3.72, 4.72, 30.3], [-3.72, -1.29, 29.47], [-4.47, -3.44, 28.65], [-3.72, 4.72, 27.82], [-3.72, -1.29, 26.99], [-4.47, -3.44, 26.17], [-3.72, 4.72, 25.34], [-3.72, -1.29, 24.52], [-4.46, -3.44, 23.7], [-3.73, 4.72, 22.93], [-3.72, -1.26, 21.98], [-4.45, -3.39, 21.26], [-3.69, 4.67, 20.56], [-5.95, -1.72, 32.78], [-1.49, 5.15, 31.95], [-2.23, 3.0, 31.13], [-5.95, -1.72, 30.3], [-1.49, 5.15, 29.47], [-2.23, 3.0, 28.65], [-5.95, -1.72, 27.82], [-1.49, 5.15, 26.99], [-2.23, 3.0, 26.17], [-5.95, -1.72, 25.35], [-1.49, 5.15, 24.52], [-2.24, 3.0, 23.7], [-5.95, -1.72, 22.96], [-1.52, 5.14, 21.98], [-2.2, 2.96, 21.26], [-5.95, -1.72, 20.62], [-6.7, 2.14, 32.78], [-0.75, 1.28, 31.95], [-1.49, -0.86, 31.13], [-6.7, 2.14, 30.3], [-0.75, 1.28, 29.47], [-1.49, -0.86, 28.65], [-6.7, 2.14, 27.82], [-0.75, 1.28, 26.99], [-1.49, -0.86, 26.17], [-6.7, 2.14, 25.34], [-0.75, 1.28, 24.52], [-1.49, -0.86, 23.69], [-6.69, 2.14, 22.93], [-0.72, 1.27, 21.98], [-1.49, -0.86, 21.17], [-6.67, 2.2, 20.56]], "largest_force_eV_per_A": 0.076}, "run_times": ["structure search with the learned potential PET-MAD and D3 (120 atoms): 188 s on 16 vCPUs (Intel Xeon).", "r²SCAN+rVV10 relaxation of a slab in our DFT code, 9 runs (56 to 120 atoms): 63 to 7,199 s each on 16 vCPUs (AMD EPYC, Intel Xeon).", "r²SCAN+rVV10 single point of a slab in our DFT code, 3 runs (120 atoms): 493 to 2,662 s each on 60 vCPUs (AMD EPYC, Intel Xeon).", "r²SCAN+rVV10 single point of a slab in our DFT code, 4 runs (56 to 64 atoms): 18 to 539 s each on 16 vCPUs (AMD EPYC, Intel Xeon)."]}